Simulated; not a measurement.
{"formula": "ZnCr2SnO6", "space_group": "R3", "property": "surface energy and band edges", "of": {"face": "(1 0 -1 4)", "terminations": ["half a plane of O, with 2 O at 0.72 Å and Sn at 1.11 Å beneath it as cut", "half a plane of O, with 2 O at 0.89 Å and 2 Cr at 1.08 Å beneath it as cut"]}, "method": {"name": "r²SCAN+U (U = 1 eV on Cr) on a slab, with HSE06 for the band edges that are marked so", "program": "dft"}, "notes": ["The cut leaves half of one plane on each side, and a face that ends in a whole plane can have very different values.", "The cut breaks 10.4 Cr–O (1.98 to 2.04 Å), 7.8 Zn–O (2.01 to 2.28 Å) and 2.6 Sn–O (2.14 Å) bonds per nm², for the two new faces together.", "The slab's two sides differ, so its energy and stress are their means, and any pair of numbers is in the order of the terminations.", "With a U, the d or f electrons at a face may have several states, and no other was sought.", "The slab is bare and stoichiometric. A learned potential (PET-OMat) chose its cut and starting positions, from which r²SCAN+U relaxed it, with its middle held.", "The values leave out spin–orbit coupling.", "The remaining notes are on the crystal's structure and ground state.", "In our tests on oxides, the gap in r²SCAN with a U missed measured ones by 0.5 eV on average, and was about as often too wide as too narrow.", "r²SCAN+U can choose the wrong magnetic order, or give one to a crystal that really has none."], "caution": "Some of these results are doubtful; see the notes after them.", "values": {"mean_surface_energy_J_per_m2": null, "ionisation_energy_eV": null, "electron_affinity_eV": null}, "structure": {"cell": {"a": 5.142, "c": 13.744}, "sites": [["Zn", "3a", 0, 0, 0], ["Cr", "3a", 0, 0, 0.2149], ["Cr", "3a", 0, 0, 0.7165], ["Sn", "3a", 0, 0, 0.5111], ["O", "9b", 0.0388, 0.6853, 0.7877], ["O", "9b", 0.047, 0.3574, 0.2858]], "relaxed_in": "r²SCAN+U (U = 1 eV on Cr)", "starting_structure": "a calculated one from the Alexandria database", "slab": {"atoms": 60, "thickness_A": 16.3, "surface_cell": {"a": 5.14, "b": 7.5, "gamma": 90.0}}}, "ground_state": {"method": "r²SCAN+U", "program": "dft", "energy_above_hull_meV_per_atom": 104, "magnetic_order": "ferromagnetic"}, "notes_on_the_results": {"notes": ["Those differ slightly, which adds to the error of any difference between the runs, and can by itself fail a check.", "The slab, or the cell that it's set against, may not have kept the crystal's state of spins and orbitals, since the slab has under a quarter of that cell's gap. So its figures are unreliable, and none is given as a value."], "on_the_method": {"known_error": "None applies, since it gives no value."}}, "run_times": {"this_property": ["The learned potential PET-OMat, first guess at the structure, which DFT may not use (10 atoms): 9 s on 4 vCPUs (Intel Xeon).", "The learned potential PET-OMat, screening and relaxations of candidate slabs, 6 runs (at most 96 atoms): from 41 s (1 face) to 4.9 min (14 faces) on 16 vCPUs, summing to 12 min.", "r²SCAN+U single point, 26 runs (spin-polarised): from 19 s (40 atoms, 9 k-points, cell with vacuum) to 16 min (60 atoms, 88 k-points, cell with vacuum) on 16 vCPUs, summing to 1.9 h.", "r²SCAN+U single point, 7 runs (10 atoms, spin-polarised): from 34 s (96 k-points) to 3.5 min (360 k-points) on 4 vCPUs (Intel Xeon), summing to 7.5 min.", "r²SCAN+U single point, 2 runs (50 atoms, spin-polarised, cell with vacuum): 2.2 min (16 k-points) and 10 min (121 k-points) on 16 vCPUs (Intel Xeon).", "r²SCAN+U relaxation in a fixed cell, 9 runs (spin-polarised, cell with vacuum): from 77 s (40 atoms, 9 k-points, 6 steps) to 12 min (80 atoms, 15 k-points, 8 steps) on 16 vCPUs (Intel Xeon), summing to 39 min.", "HSE06 single point (10 atoms, 4×4×4 k-mesh, spin-polarised): 21 s on 16 vCPUs (Intel Xeon).", "r²SCAN+U single point with band energies (10 atoms, 4×4×4 k-mesh, bands at 1 k-point, spin-polarised): 15 s on 4 vCPUs (Intel Xeon).", "r²SCAN+U single point with band energies, 3 runs (spin-polarised, cell with vacuum): from 4.2 min (80 atoms, 24 k-points, bands at 22 k-points) to 5.4 min (80 atoms, 12 k-points, bands at 22 k-points) on 16 vCPUs, summing to 14 min.", "HSE06 single point, 4 runs (spin-polarised, cell with vacuum): from 4.6 min (50 atoms, 8 k-points) to 9.6 min (40 atoms, 12 k-points) on 16 vCPUs, summing to 26 min.", "Together these used 58 vCPU-hours.", "These runs were for 7 cuts of its faces together."]}}